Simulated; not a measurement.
{"formula": "Ag2HgGeTe4", "space_group": "I-4", "property": "band gap", "method": {"name": "HSE06, without phonons or spin–orbit coupling, but for the values that name the coupling", "program": "dft", "known_error": "In our tests on 80 compounds of Cu or Ag, HSE06 missed the measured gap by 0.35 eV on average, and was usually too narrow."}, "notes": ["The change that spin–orbit coupling makes to the gap is from HSE06 made self-consistent with it."], "caution": "Some of these results are doubtful; see the notes after them.", "structure": {"cell": {"a": 6.38, "c": 12.457}, "sites": [["Ag", "2a", 0, 0, 0], ["Ag", "2c", 0, 0.5, 0.25], ["Hg", "2b", 0, 0, 0.5], ["Ge", "2d", 0, 0.5, 0.75], ["Te", "8g", 0.2333, 0.2568, 0.8696]], "relaxed_in": "r²SCAN+rVV10", "starting_structure": "a calculated one, made by putting other elements into a structure from the Materials Project or the Crystallography Open Database and relaxing it with the learned potential PET-OMat"}, "values": {"band_gap_eV": 0.55, "gap_type": "direct", "valence_top_at": "Γ", "conduction_bottom_at": "Γ", "least_direct_gap_eV": 0.55, "band_gap_with_spin_orbit_eV": 0.28, "least_direct_gap_with_spin_orbit_eV": 0.28}, "ground_state": {"method": "r²SCAN+rVV10", "program": "dft", "energy_above_hull_meV_per_atom": 7, "band_gap_eV": 0.1, "band_gap_with_spin_orbit_eV": 0.0, "magnetic_order": "none"}, "notes_on_the_results": {"notes": ["In so narrow a gap the coupling may have inverted the bands, which this calculation doesn't check."]}, "run_times": {"this_property": ["HSE06 single point with band energies, 4 runs (8 atoms): from 28 s (32 k-points, bands at 3 k-points) to 54 s (75 k-points, bands at 3 k-points) on 16 vCPUs (AMD EPYC), summing to 2.6 min.", "HSE06 single point, 3 runs (8 atoms): from 37 s (32 k-points) to 57 s (75 k-points) on 16 vCPUs (AMD EPYC), summing to 2.4 min.", "HSE06 single point, 2 runs (8 atoms): 15 s (32 k-points) and 20 s (4×4×4 k-mesh) on 16 vCPUs (AMD EPYC).", "HSE06+SOC single point (8 atoms, 4×4×4 k-mesh): 4.0 min on 16 vCPUs (AMD EPYC).", "HSE06+SOC single point with band energies, 2 runs (8 atoms, 4×4×4 k-mesh, bands at 3 k-points): 4.9 to 5.0 min each on 32 vCPUs (AMD EPYC).", "Together these used 7.8 vCPU-hours."]}}